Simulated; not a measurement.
{"formula": "La2PdO4", "space_group": "I4/mmm", "property": "electric field gradients and quadrupole couplings", "method": {"name": "r²SCAN", "program": "dft", "known_error": "In our tests on 74 crystals, 83 quadrupole couplings of various elements lay typically 10% from the measured ones, and within 25% four times in five, though small ones can be far off."}, "notes": ["The gradients are for atoms at rest. Vzz is the tensor's principal value of largest size. A coupling is the size of eQVzz/h, for the isotope's tabulated quadrupole moment Q (Stone, IAEA, INDC(NDS)-0833, 2021). A site's number counts its element's sites in the structure's order.", "The remaining notes are on the crystal's structure and ground state.", "A real form can lie above another if it is made at high pressure or temperature. DFT can also misrank two forms, as r²SCAN puts rutile above anatase, and hcp Co above bcc."], "caution": "Some of these results are doubtful; see the notes after them.", "values": {"sites": {"La": {"Vzz_1e21_V_per_m2": 2.09, "asymmetry": 0.0, "Vzz_axis": "along c", "isotope": "139La", "quadrupole_coupling_size_MHz": 10.4, "highest_NQR_line_MHz": 2.23}, "Pd": {"Vzz_1e21_V_per_m2": null}, "O1": {"Vzz_1e21_V_per_m2": 15.6, "asymmetry": 0.1, "isotope": "17O", "quadrupole_coupling_size_MHz": 9.65, "highest_NQR_line_MHz": 2.89}, "O2": {"Vzz_1e21_V_per_m2": 0.6, "asymmetry": 0.0, "isotope": "17O", "quadrupole_coupling_size_MHz": 0.368, "highest_NQR_line_MHz": 0.111}}}, "structure": {"cell": {"a": 4.064, "c": 12.59}, "sites": [["La", "4e", 0, 0, 0.3493], ["Pd", "2a", 0, 0, 0], ["O", "4c", 0, 0.5, 0], ["O", "4d", 0, 0.5, 0.25]], "relaxed_in": "r²SCAN", "starting_structure": "a measured one from the Crystallography Open Database"}, "ground_state": {"method": "r²SCAN", "program": "dft", "energy_above_hull_meV_per_atom": 43, "magnetic_order": "none"}, "notes_on_the_results": {"notes": ["In 10²¹ V/m², Vzz comes out as −12.2 (asymmetry 0.00) at Pd. That isn't given as a value, since it's what is left of large parts that cancel, on which our codes have disagreed.", "At O1 and O2, a coarser mesh of k-points may change the gradient by up to a quarter, or by 0.04 × 10²¹ V/m² where it is small.", "The remaining notes are on the crystal's structure and ground state.", "Another structure of this formula, one from Alexandria in space group Cmce, lies 18 meV per atom below the crystal."]}, "run_times": {"this_property": ["r²SCAN single point with electric field gradients (7 atoms, 4,000 k-points): 13 s on 16 vCPUs (AMD EPYC).", "r²SCAN single point with electric field gradients (7 atoms, 1,944 k-points): 20 s on 4 vCPUs (Intel Xeon).", "Together these used 4.8 vCPU-minutes."]}}